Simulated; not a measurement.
{"formula": "AlVSbO6", "space_group": "P4_2nm", "property": "magnetic ordering temperature, exchange couplings and magnons", "method": {"name": "r²SCAN+U (U = 1 eV on V) fit to collinear orders' energies, with a classical Monte Carlo", "program": "The DFT code and UppASD 6.0.2", "known_error": "On oxides and fluorides with a U it was mostly too low, and came within a quarter of the measured ordering temperature for 7 of 9 in our first test but only 1 of 11 in a second, where it gave 0.1 to 2 times the measured one, and it was far too high for a ferromagnetic iodide."}, "notes": ["The couplings are from the energies of collinear orders, with the relaxed crystal held. 14 runs were made, in cells of up to 36 atoms. The k-meshes have 24 to 75 points.", "The magnons are from linear spin-wave theory without anisotropy.", "The Curie–Weiss temperature is much rougher than an ordering temperature, and can have the wrong sign where couplings compete.", "A coupling's neighbours are the number of such pairs that an atom of its first site has, on average.", "With the same couplings, quantum spins S would have mean-field and Curie–Weiss temperatures (S + 1)/S times as large as these classical ones.", "With a U the couplings and magnons may still be too strong. Classical spins order too low, which can hide that in the temperature.", "The values leave out spin–orbit coupling.", "The remaining notes are on the crystal's structure and ground state.", "r²SCAN+U can choose the wrong magnetic order, or give one to a crystal that really has none.", "A U can give moments to a compound with one d electron that really has none, as it does the metal SrVO₃, and VO₂, whose ions really pair."], "structure": {"cell": {"a": 4.498, "c": 8.955}, "sites": [["Al", "2a", 0, 0, 0], ["V", "2a", 0, 0, 0.3317], ["Sb", "2a", 0, 0, 0.6652], ["O", "4c", 0.1896, 0.1896, 0.1627], ["O", "4c", 0.1985, 0.1985, 0.8369], ["O", "4c", 0.2003, 0.2003, 0.4958]], "relaxed_in": "r²SCAN+U (U = 1 eV on V)", "starting_structure": "a guess, made by putting other elements into another crystal's structure, and relaxing or resizing it with learned potentials"}, "values": {"neel_temperature_K": 18, "mean_field_temperature_K": 25, "curie_weiss_temperature_K": -24, "model_keeps_the_order": true, "magnon_bandwidth_meV": 14, "fastest_magnon_speed_km_per_s": 8.4, "slowest_magnon_speed_km_per_s": 4.4, "mean_spins_with_what_they_induce_μB": {"V": 1.0}, "chief_couplings": [{"pair": "V–V", "distance_Å": 4.5, "neighbours": 4, "spins": "parallel", "J_meV": 0.08}, {"pair": "V–V", "distance_Å": 5.49, "neighbours": 4, "spins": "opposed", "J_meV": -1.31}, {"pair": "V–V", "distance_Å": 5.49, "neighbours": 4, "spins": "opposed", "J_meV": -0.26}, {"pair": "V–V", "distance_Å": 6.36, "neighbours": 2, "spins": "parallel", "J_meV": -0.06}, {"pair": "V–V", "distance_Å": 8.95, "neighbours": 2, "spins": "parallel", "J_meV": -0.03}]}, "ground_state": {"method": "r²SCAN+U", "program": "dft", "energy_above_hull_meV_per_atom": 0, "magnetic_order": "antiferromagnetic"}, "notes_on_the_results": {"notes": ["They are fitted to E = −Σ J e·e over pairs of unit vectors, so a positive J favours parallel spins. There are 5 couplings, out to 9.0 Å, which take in those of longer bonds. The fit has no separate term for 3 bonds within that reach. The fit misses the energies by 0.01 meV per spin, where those energies span 6.3 meV per spin.", "All of one atom's couplings add up to: V +6.44 meV. In such a sum each counts as positive where it favours this order. In the model, parallel spins lie 6.3 meV per spin above this order, with the structure held.", "In the model this order is stable against every small turn, so no spiral, canting or other order lies lower."]}, "run_times": {"this_property": ["r²SCAN+U single point, 9 runs (spin-polarised): from 13 s (18 atoms, 75 k-points) to 60 s (36 atoms, 36 k-points) on 4 vCPUs (AMD EPYC), summing to 5.8 min.", "r²SCAN+U single point, 5 runs (36 atoms, spin-polarised): from 14 s (24 k-points) to 21 s (32 k-points) on 16 vCPUs (AMD EPYC), summing to 84 s.", "UppASD, classical Heisenberg Monte Carlo temperature scan with the model's ground state and spin waves (2 spins and 16 couplings per cell, supercells of some thousands of spins): 24 s on 16 vCPUs (AMD EPYC).", "Together these used 52 vCPU-minutes."]}}